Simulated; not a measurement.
{"formula": "Sc2S", "space_group": "P6_3mc", "property": "magnetic ground state among collinear orders", "method": {"name": "r²SCAN", "program": "dft", "known_error": "On metals with no moment on V to Ni or in an f shell in our tests, it told rightly whether a magnet has a net moment or is an antiferromagnet in 4 of 7, gave moments to 7 of 18 that have no magnetic order, and made weak magnets' moments several times too large. Its competing phases and elements may have used one too. Put on one zero, their energies agreed within 0.13 meV per atom in nine of ten, but about one magnetic run in fifty ended in another state."}, "notes": ["The moments are spins alone, and a site's is that within a sphere whose radius is about 0.4 of its atom's shortest bond.", "A label such as Sc1 counts that element's sites, in the structure's order.", "The polarisation is averaged over about 0.1 eV."], "caution": "Some of these results are doubtful; see the notes after them.", "values": {"magnetic_order": "ferromagnetic", "kind_of_order_is_decided_in_this_method": false, "net_moment_μB_per_formula_unit": 0.17, "magnetisation_T": 0.031, "site_moments_μB": {"Sc1": 0.11, "Sc2": -0.03}, "spin_polarisation_at_fermi_level_percent": 46, "list_of_orders": [{"order": "parallel spins", "energy_meV_per_magnetic_atom": 0}, {"order": "spins opposed in all of the Sc1–Sc2 pairs at 3.69 Å and all at 5.11 Å", "energy_meV_per_magnetic_atom": 0.3}, {"order": "no moments", "energy_meV_per_magnetic_atom": 19.0}]}, "structure": {"cell": {"a": 3.54, "c": 11.445}, "sites": [["Sc", "2a", 0, 0, 0], ["Sc", "2b", "1/3", "2/3", 0.232], ["S", "2b", "1/3", "2/3", 0.8658]], "relaxed_in": "r²SCAN", "starting_structure": "a calculated one from the Alexandria database"}, "ground_state": {"method": "r²SCAN", "program": "dft", "energy_above_hull_meV_per_atom": 36}, "notes_on_the_results": {"notes": ["By their coarse meshes of k-points, the list's energies can be several meV off.", "Another structure of this formula, one from OQMD in space group P4/nmm, lies 16 meV per atom below the crystal.", "The magnetic order is undecided, since the lowest states are too close to rank with confidence. The values are for one of them. DFT often gives a metal weak moments that the real one lacks, so this one's may not be real.", "This is the lowest state found from seven collinear starts. The list's distances and energies, per magnetic atom, are from rougher runs with fewer k-points, on the structure relaxed from parallel spins. With the full k-points, and relaxed only where that promised a gain, the best other state lies 1.5 meV per magnetic atom higher. The best other state turns over less often than the simplest orders do, as with two layers up and two down. None of those simplest orders was found below the state without moments. Against parallel spins, that lies at +18.6 meV per magnetic atom with the full k-points. The atoms that count as magnetic here are half of the Sc."]}}